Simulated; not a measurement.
{"series": "Core levels after a step on β-Si₃N₄(0001) with 6.0 NH₂ and 6.0 NH per nm²: first HfL₄ binds at N–H and loses L as HL; then NH₃ replaces the grafted group's L with NH₂, releasing HL; and in this step NH₃ replaces the grafted group's L with NH₂, releasing HL", "what_changes": "the ligand L", "about": "These values are gathered from the members' own records, and the series may have further members that aren't given here. A pair of members is compared in the methods that have both. The methods disagree on it if two put it in opposite orders, each by more than any stated margin, and it's otherwise too close to tell if one is within that margin. Signs are counted likewise. A percentage is null where the mean size is within the margin. Agreement between methods doesn't show that they're right.", "quantities": [{"quantity": "Hf 4f7/2 binding energy from the clean face's vacuum level, in eV", "methods_and_checks": ["Plane-wave PAW DFT in VASP 6.6.1, as the difference of total energies with and without a core hole, corrected on a surface for the hole's periodic images. Each functional takes the same structure, which r²SCAN+rVV10 in our DFT code relaxed, mostly from a learned potential's proposal. Each element's binding energies are tied to one measured line, so the functionals' agreement on their size shows little, and it's their changes between members that test them. The runs have a frozen core, and on our test molecules r²SCAN's 2p shifts of Al, Si, P and S were on average 6 to 7% larger than all-electron PySCF's, by up to 0.6 eV, and some metals' were off by as large a share or more. A small shift whose initial- and final-state parts nearly cancel can be off by a larger one. A member with unlike atoms of an element gives the sort that its note names. Unless the quantity names an element, that atom can be of another element from one member to the next, as the one that binds comes first. Outside metals each face has its own zero, its vacuum level, so a change of binding energy between faces includes that of their potentials, and spectra wouldn't show it as it stands. Members can differ in their site and coverage, and their own records have the known errors."], "members": [{"member": "Cl", "note": "4f7/2 of Hf in ClH4HfN2, bonded to 2 N and Cl, and to 4 N of the surface; its sort is unchecked against measurements", "r²SCAN": 19.49, "HSE06": 19.43, "PBEsol": 19.12}, {"member": "NEtMe", "note": "4f7/2 of Hf in C3H12HfN3, bonded to 3 N, and to 2 N of the surface; its sort is unchecked against measurements", "r²SCAN": 19.39, "HSE06": 19.34, "PBEsol": 19.07}, {"member": "NMe₂", "note": "4f7/2 of Hf in C2H10HfN3, bonded to 3 N, and to 3 N of the surface; its sort is unchecked against measurements", "r²SCAN": 19.21, "HSE06": 19.15, "PBEsol": 18.88}], "agreement": {"margin": 0.1, "all methods": {"on_each_member's_sign": {"agree": 3, "disagree": 0}, "on_each_pair's_order": {"agree": 2, "disagree": 0, "too_close_to_tell": 1}}, "HSE06 against r²SCAN": {"on_each_member's_sign": {"agree": 3, "disagree": 0}, "on_each_pair's_order": {"agree": 2, "disagree": 0, "too_close_to_tell": 1}, "mean_difference": -0.0567, "mean_absolute_difference_as_percent_of_the_mean_size": 0.3, "mean_absolute_difference_in_changes_between_members_as_percent_of_their_mean_size": 3.6}, "PBEsol against r²SCAN": {"on_each_member's_sign": {"agree": 3, "disagree": 0}, "on_each_pair's_order": {"agree": 2, "disagree": 0, "too_close_to_tell": 1}, "mean_difference": -0.34, "mean_absolute_difference_as_percent_of_the_mean_size": 1.8, "mean_absolute_difference_in_changes_between_members_as_percent_of_their_mean_size": 17.9}}}, {"quantity": "N 1s binding energy from the clean face's vacuum level, in eV", "methods_and_checks": ["Plane-wave PAW DFT in VASP 6.6.1, as the difference of total energies with and without a core hole, corrected on a surface for the hole's periodic images. Each functional takes the same structure, which r²SCAN+rVV10 in our DFT code relaxed, mostly from a learned potential's proposal. Each element's binding energies are tied to one measured line, so the functionals' agreement on their size shows little, and it's their changes between members that test them. The runs have a frozen core, and on our test molecules r²SCAN's 2p shifts of Al, Si, P and S were on average 6 to 7% larger than all-electron PySCF's, by up to 0.6 eV, and some metals' were off by as large a share or more. A small shift whose initial- and final-state parts nearly cancel can be off by a larger one. A member with unlike atoms of an element gives the sort that its note names. Unless the quantity names an element, that atom can be of another element from one member to the next, as the one that binds comes first. Outside metals each face has its own zero, its vacuum level, so a change of binding energy between faces includes that of their potentials, and spectra wouldn't show it as it stands. Members can differ in their site and coverage, and their own records have the known errors."], "members": [{"member": "Cl", "note": "1s of N in ClH4HfN2, bonded to 2 H and Hf; its sort is unchecked against measurements", "r²SCAN": 400.8, "HSE06": 400.8, "PBEsol": 400.89}, {"member": "NEtMe", "note": "1s of N in C3H12HfN3, bonded to 2 H and Hf; its sort is unchecked against measurements", "r²SCAN": 401.33, "HSE06": 401.33, "PBEsol": 401.43}, {"member": "NMe₂", "note": "1s of N in C2H10HfN3, bonded to 2 C and Hf; its sort is unchecked against measurements", "r²SCAN": 401.24, "HSE06": 401.26, "PBEsol": 401.43}], "agreement": {"margin": 0.1, "all methods": {"on_each_member's_sign": {"agree": 3, "disagree": 0}, "on_each_pair's_order": {"agree": 2, "disagree": 0, "too_close_to_tell": 1}}, "HSE06 against r²SCAN": {"on_each_member's_sign": {"agree": 3, "disagree": 0}, "on_each_pair's_order": {"agree": 2, "disagree": 0, "too_close_to_tell": 1}, "mean_difference": 0.00667, "mean_absolute_difference_as_percent_of_the_mean_size": 0.0, "mean_absolute_difference_in_changes_between_members_as_percent_of_their_mean_size": 3.8}, "PBEsol against r²SCAN": {"on_each_member's_sign": {"agree": 3, "disagree": 0}, "on_each_pair's_order": {"agree": 2, "disagree": 0, "too_close_to_tell": 1}, "mean_difference": 0.127, "mean_absolute_difference_as_percent_of_the_mean_size": 0.0, "mean_absolute_difference_in_changes_between_members_as_percent_of_their_mean_size": 18.9}}}, {"quantity": "shift from the substrate's own line, of a surface atom that the species has changed, in eV", "methods_and_checks": ["Plane-wave PAW DFT in VASP 6.6.1, as the difference of total energies with and without a core hole, corrected on a surface for the hole's periodic images. Each functional takes the same structure, which r²SCAN+rVV10 in our DFT code relaxed, mostly from a learned potential's proposal. Each element's binding energies are tied to one measured line, so the functionals' agreement on their size shows little, and it's their changes between members that test them. The runs have a frozen core, and on our test molecules r²SCAN's 2p shifts of Al, Si, P and S were on average 6 to 7% larger than all-electron PySCF's, by up to 0.6 eV, and some metals' were off by as large a share or more. A small shift whose initial- and final-state parts nearly cancel can be off by a larger one. A member with unlike atoms of an element gives the sort that its note names. Unless the quantity names an element, that atom can be of another element from one member to the next, as the one that binds comes first. Outside metals each face has its own zero, its vacuum level, so a change of binding energy between faces includes that of their potentials, and spectra wouldn't show it as it stands. Members can differ in their site and coverage, and their own records have the known errors."], "members": [{"member": "Cl", "note": "1s of surface N bonded to 2 Si, and to Hf of the species; its sort is unchecked against measurements", "r²SCAN": -0.81, "HSE06": -0.8, "PBEsol": -0.75}, {"member": "NEtMe", "note": "1s of surface N bonded to H and Si, and to Hf of the species; its sort is unchecked against measurements", "r²SCAN": -0.07, "HSE06": -0.07, "PBEsol": -0.06}, {"member": "NMe₂", "note": "1s of surface N bonded to H and Si, and to Hf of the species; its sort is unchecked against measurements", "r²SCAN": -0.23, "HSE06": -0.22, "PBEsol": -0.21}], "agreement": {"margin": 0.1, "all methods": {"on_each_member's_sign": {"agree": 2, "disagree": 0, "too_close_to_tell": 1}, "on_each_pair's_order": {"agree": 3, "disagree": 0}}, "HSE06 against r²SCAN": {"on_each_member's_sign": {"agree": 2, "disagree": 0, "too_close_to_tell": 1}, "on_each_pair's_order": {"agree": 3, "disagree": 0}, "mean_difference": 0.00667, "mean_absolute_difference_as_percent_of_the_mean_size": 1.8, "mean_absolute_difference_in_changes_between_members_as_percent_of_their_mean_size": 1.4}, "PBEsol against r²SCAN": {"on_each_member's_sign": {"agree": 2, "disagree": 0, "too_close_to_tell": 1}, "on_each_pair's_order": {"agree": 3, "disagree": 0}, "mean_difference": 0.03, "mean_absolute_difference_as_percent_of_the_mean_size": 8.1, "mean_absolute_difference_in_changes_between_members_as_percent_of_their_mean_size": 6.8}}}, {"quantity": "C 1s binding energy from the clean face's vacuum level, in eV", "methods_and_checks": ["Plane-wave PAW DFT in VASP 6.6.1, as the difference of total energies with and without a core hole, corrected on a surface for the hole's periodic images. Each functional takes the same structure, which r²SCAN+rVV10 in our DFT code relaxed, mostly from a learned potential's proposal. Each element's binding energies are tied to one measured line, so the functionals' agreement on their size shows little, and it's their changes between members that test them. The runs have a frozen core, and on our test molecules r²SCAN's 2p shifts of Al, Si, P and S were on average 6 to 7% larger than all-electron PySCF's, by up to 0.6 eV, and some metals' were off by as large a share or more. A small shift whose initial- and final-state parts nearly cancel can be off by a larger one. A member with unlike atoms of an element gives the sort that its note names. Unless the quantity names an element, that atom can be of another element from one member to the next, as the one that binds comes first. Outside metals each face has its own zero, its vacuum level, so a change of binding energy between faces includes that of their potentials, and spectra wouldn't show it as it stands. Members can differ in their site and coverage, and their own records have the known errors."], "members": [{"member": "NEtMe", "note": "1s of C in C3H12HfN3, bonded to 2 H, N and C; its sort is unchecked against measurements", "r²SCAN": 289.47, "HSE06": 289.48, "PBEsol": 289.5}, {"member": "NMe₂", "note": "1s of C in C2H10HfN3, bonded to 3 H and N; its sort is unchecked against measurements", "r²SCAN": 289.14, "HSE06": 289.13, "PBEsol": 289.12}], "agreement": {"margin": 0.1, "all methods": {"on_each_member's_sign": {"agree": 2, "disagree": 0}, "on_each_pair's_order": {"agree": 1, "disagree": 0}}, "HSE06 against r²SCAN": {"on_each_member's_sign": {"agree": 2, "disagree": 0}, "on_each_pair's_order": {"agree": 1, "disagree": 0}, "mean_difference": 0.0, "mean_absolute_difference_as_percent_of_the_mean_size": 0.0, "mean_absolute_difference_in_changes_between_members_as_percent_of_their_mean_size": 6.1}, "PBEsol against r²SCAN": {"on_each_member's_sign": {"agree": 2, "disagree": 0}, "on_each_pair's_order": {"agree": 1, "disagree": 0}, "mean_difference": 0.005, "mean_absolute_difference_as_percent_of_the_mean_size": 0.0, "mean_absolute_difference_in_changes_between_members_as_percent_of_their_mean_size": 15.2}}}]}